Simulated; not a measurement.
{"material": "amorphous SiO₂/largely crystalline HfO₂ with an oxide layer of 50% Al and 50% Dy", "family": "dipole layers between amorphous silica and largely crystalline hafnia", "design": {"dopant": "Al", "codopant": "Dy", "share": 50}, "added_cations_1e14_per_cm2": {"Al": 3.63, "Dy": 3.63}, "method": "Learned potentials made this structure. NEP89 quenched the two films, and PET-MAD relaxed them, and then, with every mass set to 25 u, melted the middle of the stack at 5000 K, held it at 3200 K for 4.5 ps, cooled it to 1400 K in 9 ps and then to 100 K, and relaxed it. r²SCAN in our DFT code at 500 eV (PAW, Γ point, dipole correction) then relaxed it for up to 12 steps, towards 0.12 eV/Å. Atoms tagged 0 stayed where the potentials put them, and those tagged 2 moved as one body. The undoped stacks' and crystalline oxides' values were calculated beforehand in our DFT code, with the same PAW files. A threshold shift is the vacuum step of a blank, which is the same stack with a layer of HfO₂, less this stack's. The learned potential is poor for open 4f shells, so it melted Y in place of Dy, and only the DFT relaxation tells the two apart. There Dy is trivalent, with its 4f electrons held in the core, so their levels are left out of the gap.", "check_against_measurements": "This method missed its check: for six elements, differences between mean shifts were 0.32 V off, where 0.25 was allowed and predicting no change gives 0.44. That supports a large change's direction, and not its size. The other quantities are unchecked. Measured with Al alone, in other stacks: +40 mV for each 10¹⁴/cm² (Suarez-Segovia et al., IEEE Electron Device Letters), and +0.12 V for 0.56 nm of its oxide (Zheng et al., IEEE Transactions on Electron Devices, 2022). Measured with Dy alone, in other stacks: about −0.25 V from a 1 nm cap, of which an unknown share reached the interface (Van Elshocht et al., Journal of Vacuum Science and Technology B 27, 209, 2009).", "limits": "There is no silicon channel, gate metal or fixed charge, and the layer was put at the interface by hand. The potentials have no explicit long-range electrostatics. PET-MAD's energies favour large dipoles more than r²SCAN's do, so it probably exaggerates differences between layers. The slab's free faces can set its gap. The melt's height is fixed by an assumed volume for each oxide, which the added thickness mostly repeats.", "note": "This is one small glass. Its step scatters from glass to glass by 0.6 to 1.2 V, depending on the layer, so only the mean of many is a prediction. A state's shares are as our DFT code divides it among the atoms, and another division would give other shares.", "caution": "Some of these results are doubtful; see the notes after them.", "zero_of_the_shifts": "The blank only adds HfO₂ to HfO₂, which should shift nothing, yet its vacuum step lies 0.26 ± 0.05 V from that of the stack with no layer, for an unknown cause. So the zero of these shifts is unsure by about that much, and those from the blank were mostly more negative than the measured ones. This layer's mean shift is negative from the blank and positive from the stack with no layer, so the calculation doesn't show which way it moves a threshold.", "threshold_shift_of_all_cells_V": {"mean": -0.203, "standard_error": 0.077, "cells": 127, "mean_from_the_stack_with_no_layer": 0.067}, "r2SCAN": {"vacuum_step_hafnia_less_silica_eV": -0.147, "slab_gap_eV": 3.807, "highest_filled_state_shares": {"Si": 0.0, "O": 0.95, "Hf": 0.04, "Dy": 0.01, "Al": 0.0}, "lowest_empty_state_shares": {"Si": 0.15, "O": 0.63, "Hf": 0.14, "Dy": 0.04, "Al": 0.04}, "threshold_shift_V": -1.685, "largest_force_left_eV_per_angstrom": 0.289, "dopants": {"Al": {"effective_coordination_number": 3.94, "oxygen_bond_angstrom": 1.764, "share_of_its_oxygens_on_Si": 0.57, "share_of_its_oxygens_on_Hf": 0.29}, "Dy": {"effective_coordination_number": 5.39, "oxygen_bond_angstrom": 2.276, "share_of_its_oxygens_on_Si": 0.48, "share_of_its_oxygens_on_Hf": 0.56}}, "Si_O_Si_bridges": 42, "oxygens_on_one_Si": 13, "O_O_bonds": 0}, "structure_from_the_learned_potentials": {"cell_angstrom": [10.5, 10.5, 29.0], "elements": "Si O O O O Si O Si O O O O O O O O Si O O O O Si Si O Si Si Si Si O O O O O O O O O Si O O O Si Si O O O Si O Si Si Si Si O O Si O O O O O O O Si Si O O Si Si O Si O O Hf O O O Hf O O Hf O Hf Hf Hf O O O Hf Hf Hf O O O O O O O O O O O Hf O Hf Hf O O O Hf Hf O Hf O Hf O O O O O Hf Hf O O O O O Hf O O O O Hf Hf O Hf O O O O O O O Hf Hf Dy O Dy O O O Al O Al O O O O O Dy Al O Al Dy O", "tags": "11111001100110100000000001110111011111111100100110011011011010110000000121211111112121121212121212212222112111111121222221222111221221112222122211111111111111111111", "positions_angstrom": [[4.075, 9.694, 12.081], [7.416, 3.872, 14.279], [10.247, 10.104, 12.313], [5.014, 8.429, 12.376], [4.084, 10.353, 10.56], [8.188, 0.898, 6.911], [1.486, 5.811, 5.262], [10.018, 5.204, 16.793], [8.64, 6.047, 11.455], [5.612, 6.841, 7.258], [10.018, 4.666, 8.521], [8.156, 3.521, 10.371], [9.789, 4.576, 15.356], [2.063, 1.444, 7.882], [8.784, 9.016, 10.428], [3.98, 1.221, 5.933], [5.26, 0.381, 6.504], [0.76, 6.857, 7.577], [5.217, 0.581, 8.104], [10.128, 4.132, 6.015], [8.543, 2.496, 7.237], [6.962, 6.324, 8.057], [1.515, 7.2, 6.171], [6.756, 0.891, 6.099], [4.861, 9.972, 9.213], [1.979, 5.264, 11.496], [9.185, 2.204, 10.333], [8.751, 10.076, 11.658], [9.312, 0.175, 5.936], [10.365, 2.504, 11.34], [6.366, 5.213, 11.96], [1.762, 3.869, 12.444], [3.102, 7.544, 6.385], [2.454, 9.595, 12.391], [1.486, 1.464, 12.855], [4.694, 0.364, 13.053], [6.279, 9.406, 9.793], [8.884, 3.365, 14.814], [1.39, 0.205, 10.292], [10.111, 1.636, 9.086], [6.755, 5.574, 9.486], [6.253, 2.728, 14.069], [1.259, 4.335, 5.975], [4.125, 8.691, 8.519], [1.61, 5.373, 9.891], [7.865, 5.227, 7.191], [2.407, 1.551, 6.251], [9.828, 4.36, 12.939], [9.877, 5.954, 12.61], [0.943, 5.465, 8.398], [9.067, 4.085, 7.27], [7.745, 9.149, 9.183], [7.613, 9.539, 12.708], [0.387, 9.993, 7.801], [1.262, 0.102, 11.928], [8.462, 2.444, 16.12], [1.448, 0.438, 5.556], [8.317, 0.989, 10.983], [6.162, 1.166, 18.262], [7.754, 7.709, 8.49], [6.779, 7.251, 14.892], [8.077, 10.421, 8.256], [7.515, 4.981, 10.798], [0.372, 2.984, 12.767], [0.643, 8.482, 5.618], [5.111, 9.277, 6.179], [0.287, 9.986, 6.178], [4.492, 8.036, 7.063], [2.027, 2.975, 5.518], [0.948, 0.635, 8.802], [1.867, 4.512, 7.478], [2.579, 3.37, 15.739], [8.541, 9.746, 22.2], [8.59, 5.91, 20.056], [4.661, 9.739, 23.686], [4.465, 9.317, 17.426], [10.238, 1.002, 19.442], [6.161, 10.006, 15.311], [3.437, 4.348, 17.982], [3.758, 5.451, 16.172], [0.777, 4.63, 17.596], [4.419, 0.793, 19.632], [0.707, 0.984, 23.297], [4.512, 7.903, 19.176], [7.426, 0.997, 21.917], [5.822, 6.453, 19.834], [9.484, 7.053, 13.737], [5.958, 0.992, 23.31], [7.359, 9.936, 18.774], [3.298, 6.23, 22.206], [3.328, 6.418, 20.095], [1.852, 9.732, 23.724], [5.722, 9.596, 19.792], [4.661, 6.233, 23.687], [0.728, 9.087, 15.647], [1.853, 6.229, 23.724], [2.435, 7.994, 18.193], [7.106, 6.245, 23.738], [1.856, 2.73, 23.723], [5.338, 2.244, 15.361], [4.711, 4.489, 21.722], [0.709, 7.982, 23.301], [4.707, 0.987, 21.725], [0.708, 4.482, 23.3], [1.412, 8.056, 19.89], [3.184, 0.175, 15.434], [4.664, 2.741, 23.679], [7.151, 1.496, 13.588], [2.026, 2.876, 17.684], [10.164, 4.648, 19.648], [4.665, 5.25, 14.452], [7.697, 2.7, 18.077], [2.734, 7.02, 15.602], [2.578, 8.781, 16.37], [9.954, 0.996, 21.713], [3.907, 2.74, 20.118], [9.958, 7.991, 21.717], [4.711, 7.982, 21.728], [9.911, 9.746, 23.671], [5.958, 4.492, 23.312], [8.544, 6.245, 22.206], [7.221, 8.324, 17.628], [7.429, 7.994, 21.92], [7.107, 2.743, 23.732], [7.104, 9.743, 23.729], [8.667, 9.947, 20.144], [4.611, 4.726, 19.55], [3.259, 9.629, 20.102], [2.18, 0.982, 21.909], [9.912, 6.24, 23.679], [10.005, 2.314, 14.113], [8.542, 2.746, 22.201], [3.297, 9.733, 22.207], [8.681, 2.687, 19.826], [4.789, 0.57, 16.507], [0.653, 6.29, 19.742], [9.956, 4.494, 21.716], [2.184, 7.98, 21.916], [7.428, 4.499, 21.921], [2.18, 4.481, 21.911], [0.615, 9.771, 19.425], [9.914, 2.742, 23.673], [5.96, 7.989, 23.315], [3.296, 2.734, 22.202], [7.287, 6.17, 18.358], [9.812, 6.784, 16.652], [3.266, 2.098, 14.101], [8.738, 0.758, 17.946], [0.869, 6.306, 12.103], [4.888, 6.466, 17.516], [9.904, 7.922, 15.289], [3.535, 5.5, 11.733], [6.348, 10.479, 13.593], [6.29, 4.04, 18.54], [5.046, 3.117, 13.009], [8.716, 9.204, 15.528], [0.69, 1.34, 17.399], [0.833, 2.805, 19.524], [6.873, 7.332, 12.87], [7.098, 8.6, 15.866], [3.49, 1.387, 17.917], [4.783, 4.861, 12.753], [9.89, 0.562, 15.905], [8.839, 4.572, 17.807]]}, "structure_after_r2SCAN": {"cell_angstrom": [10.5, 10.5, 29.0], "elements": "Si O O O O Si O Si O O O O O O O O Si O O O O Si Si O Si Si Si Si O O O O O O O O O Si O O O Si Si O O O Si O Si Si Si Si O O Si O O O O O O O Si Si O O Si Si O Si O O Hf O O O Hf O O Hf O Hf Hf Hf O O O Hf Hf Hf O O O O O O O O O O O Hf O Hf Hf O O O Hf Hf O Hf O Hf O O O O O Hf Hf O O O O O Hf O O O O Hf Hf O Hf O O O O O O O Hf Hf Dy O Dy O O O Al O Al O O O O O Dy Al O Al Dy O", "tags": "11111001100110100000000001110111011111111100100110011011011010110000000121211111112121121212121212212222112111111121222221222111221221112222122211111111111111111111", "positions_angstrom": [[4.165, 9.902, 12.122], [7.606, 4.275, 14.041], [10.347, 10.189, 12.32], [5.09, 8.673, 12.554], [4.092, 10.388, 10.542], [8.188, 0.898, 6.911], [1.486, 5.811, 5.262], [10.29, 5.708, 16.524], [8.882, 6.155, 11.152], [5.612, 6.841, 7.258], [10.018, 4.666, 8.521], [8.191, 3.598, 10.33], [10.1, 5.007, 15.118], [2.063, 1.444, 7.882], [8.845, 9.101, 10.402], [3.98, 1.221, 5.933], [5.26, 0.381, 6.504], [0.76, 6.857, 7.577], [5.217, 0.581, 8.104], [10.128, 4.132, 6.015], [8.543, 2.496, 7.237], [6.962, 6.324, 8.057], [1.515, 7.2, 6.171], [6.756, 0.891, 6.099], [4.861, 9.972, 9.213], [2.079, 5.473, 11.429], [9.272, 2.328, 10.289], [8.852, 10.152, 11.64], [9.312, 0.175, 5.936], [10.519, 2.818, 11.14], [6.578, 5.517, 11.883], [1.902, 4.086, 12.379], [3.102, 7.544, 6.385], [2.554, 9.788, 12.468], [1.579, 1.669, 12.688], [4.828, 0.694, 12.881], [6.286, 9.411, 9.792], [9.143, 3.852, 14.514], [1.419, 0.223, 10.281], [10.141, 1.661, 9.044], [6.74, 5.549, 9.438], [6.452, 3.115, 13.882], [1.259, 4.335, 5.975], [4.125, 8.691, 8.519], [1.637, 5.457, 9.858], [7.865, 5.227, 7.191], [2.407, 1.551, 6.251], [9.897, 4.584, 12.832], [9.947, 6.204, 12.427], [0.943, 5.465, 8.398], [9.067, 4.085, 7.27], [7.758, 9.152, 9.194], [7.675, 9.704, 12.672], [0.387, 9.993, 7.801], [1.347, 0.22, 11.92], [8.682, 2.982, 15.866], [1.448, 0.438, 5.556], [8.498, 1.104, 11.009], [6.402, 1.756, 18.033], [7.754, 7.709, 8.49], [7.133, 7.541, 15.254], [8.077, 10.421, 8.256], [7.656, 5.126, 10.712], [0.529, 3.17, 12.599], [0.643, 8.482, 5.618], [5.111, 9.277, 6.179], [0.287, 9.986, 6.178], [4.492, 8.036, 7.063], [2.027, 2.975, 5.518], [0.948, 0.635, 8.802], [1.867, 4.512, 7.478], [2.908, 3.902, 15.454], [8.864, 10.373, 21.94], [8.89, 6.514, 19.743], [4.983, 10.366, 23.426], [4.72, 9.8, 17.219], [10.524, 1.624, 19.191], [6.343, 10.39, 15.136], [3.723, 4.918, 17.701], [4.128, 5.982, 15.926], [1.072, 5.22, 17.335], [4.686, 1.42, 19.4], [1.029, 1.612, 23.037], [4.836, 8.519, 18.985], [7.748, 1.624, 21.657], [6.153, 7.072, 19.546], [9.491, 7.343, 13.5], [6.28, 1.619, 23.05], [7.631, 10.584, 18.63], [3.621, 6.857, 21.946], [3.642, 7.031, 19.831], [2.174, 10.359, 23.464], [5.985, 10.241, 19.611], [4.983, 6.861, 23.428], [0.948, 9.518, 15.344], [2.175, 6.857, 23.465], [2.633, 8.566, 17.927], [7.428, 6.873, 23.478], [2.178, 3.358, 23.464], [5.564, 2.678, 15.188], [5.033, 5.117, 21.462], [1.031, 8.61, 23.041], [5.029, 1.614, 21.465], [1.03, 5.11, 23.04], [1.687, 8.691, 19.655], [3.386, 0.656, 15.257], [4.986, 3.369, 23.419], [7.269, 1.859, 13.339], [2.3, 3.457, 17.44], [10.461, 5.285, 19.393], [5.145, 5.971, 14.132], [7.966, 3.293, 17.815], [3.047, 7.482, 15.348], [2.786, 9.245, 16.108], [10.276, 1.624, 21.453], [4.192, 3.374, 19.848], [10.28, 8.618, 21.457], [5.033, 8.609, 21.468], [10.233, 10.373, 23.411], [6.28, 5.119, 23.052], [8.866, 6.873, 21.946], [7.527, 8.97, 17.55], [7.751, 8.621, 21.66], [7.429, 3.37, 23.472], [7.426, 10.371, 23.47], [9.002, 10.59, 19.917], [4.906, 5.358, 19.268], [3.527, 10.223, 19.844], [2.502, 1.609, 21.649], [10.234, 6.868, 23.419], [10.202, 2.618, 13.962], [8.864, 3.374, 21.942], [3.619, 10.36, 21.947], [8.963, 3.267, 19.567], [5.007, 1.048, 16.331], [0.978, 6.894, 19.532], [10.278, 5.121, 21.456], [2.506, 8.608, 21.656], [7.751, 5.126, 21.662], [2.502, 5.109, 21.651], [0.896, 10.395, 19.132], [10.236, 3.369, 23.413], [6.282, 8.617, 23.055], [3.619, 3.361, 21.942], [7.57, 6.751, 17.996], [10.056, 7.278, 16.36], [3.408, 2.46, 13.906], [9.0, 1.335, 17.7], [0.99, 6.517, 12.049], [5.152, 6.993, 17.294], [10.081, 8.384, 14.989], [3.626, 5.769, 11.592], [6.492, 10.82, 13.42], [6.565, 4.643, 18.241], [5.166, 3.521, 12.897], [8.936, 9.692, 15.269], [0.954, 1.944, 17.112], [1.139, 3.402, 19.256], [6.808, 7.432, 13.236], [7.379, 9.124, 15.807], [3.73, 1.934, 17.684], [4.957, 5.234, 12.547], [10.09, 1.056, 15.733], [9.119, 5.103, 17.537]]}, "notes_on_the_results": {"known_limit": "Where our DFT code holds a lanthanide's 4f shell in the core, it uses pslibrary's PAW files with an added f projector. That projector was set by agreement with VASP, so a repeat in VASP isn't wholly independent. "}, "run_times": ["melt and quench of 2 cells with the learned potential PET-MAD, 64 runs (164 atoms): 2,225 to 6,183 s each on 4 vCPUs (AMD EPYC, Intel Xeon).", "r²SCAN relaxation in our DFT code, 128 runs (164 atoms): 113 to 864 s each on 16 vCPUs (AMD EPYC, Intel Xeon).", "HSE06 single point in our DFT code, 4 runs (164 atoms): 510 to 821 s each on 16 vCPUs (AMD EPYC, Intel Xeon)."]}